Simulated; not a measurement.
{"formula": "LiAg", "space_group": "I4_1/amd", "property": "Bader charges", "method": {"name": "r²SCAN, with Bader's analysis of the density", "program": "our DFT code", "known_error": "In our tests on over 100 crystals, our DFT code's and VASP's mean charges of an element differed by 0.01 e in the median, and by about 0.3 e at most, in perchlorates, where our DFT code's match a calculation with all the electrons."}, "notes": ["A Bader charge is not an oxidation state: in a salt it's usually smaller, and in an alloy it also counts how the atoms share the space.", "Our own script averages the atoms' charges, and gives any maximum of the density on a bond between two like atoms of a non-metal or metalloid to those atoms.", "Electrons between the atoms, as in an electride, count as an atom's unless the density has a maximum there."], "structure": {"origin_choice": 2, "cell": {"a": 4.637, "c": 6.121}, "sites": [["Li", "4a", 0, 0.75, 0.125], ["Ag", "4b", 0, 0.25, 0.375]], "relaxed_in": "r²SCAN", "starting_structure": "a calculated one from the Materials Project"}, "values": {"mean_charges_e": {"Li": 0.86, "Ag": -0.86}, "mean_basin_volumes_Å3": {"Li": 3.8, "Ag": 29.1}}, "ground_state": {"method": "r²SCAN", "program": "our DFT code", "energy_above_hull_meV_per_atom": 17, "magnetic_order": "none"}, "notes_on_the_results": {"notes": ["The remaining notes are on the crystal's structure and ground state.", "The crystal lies 17 meV per atom above another structure of this formula, one from Alexandria in space group I4_1/amd too, with much the same sites but 2% smaller in volume."]}, "run_times": {"this_property": ["Our DFT code, r²SCAN single point with Bader charges (4 atoms, 15×15×15 k-mesh): 12 s on 4 vCPUs (AMD EPYC)."]}}